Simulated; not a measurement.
{"formula": "Ru2MnGa", "space_group": "Fm-3m", "property": "orbital make-up of the electronic states", "method": {"name": "r²SCAN, with Löwdin's projections of the states", "program": "our DFT code", "known_error": "In our tests on 61 crystals, our DFT code and VASP agreed within 0.05 eV on a centre and 1 point on a share nine times in ten, but another choice of orbitals often changes a share by 10 to 60% of itself, and typically moves a centre by 0.1 eV, or by 0.3 for an early metal's d and 0.7 for a metal's p."}, "notes": ["Our DFT code projects the states on free atoms' orbitals, made orthogonal by Löwdin's method, and our own script averages over energy, so counts and shares are approximate.", "A shell's centre is the mean energy of the middle 80% of its filled states, over all its element's atoms, and its marks are the means around their 10% and 90% points. Its count includes its share of the bonds, so a formally empty shell has one too.", "Energies are from the Fermi level, and states are counted down to −12 eV, or −17 for Ga 4s and Ga 4p. A shell may have gaps between its marks, so its centre is a mean and needn't be a level. Weight in a distant band can pull a mark far out, and the centre too.", "Densities of states are of both spins, and are converged to about 5%, except beside narrow peaks and in dips. Those at the Fermi level are averaged over about 0.1 eV, so beside a steep edge they take in its tail.", "The rest of the states lies in shells that aren't named, such as most elements' outer s, or in no orbital, as between the atoms. Most metals' empty p shells aren't projected on, so their neighbours' counts and shares take in part of that weight.", "The remaining notes are on the crystal's structure and ground state.", "r²SCAN can give a metal moments that are too large, or that the real one lacks, and can choose the wrong order."], "values": {"filled_shells": {"Ru 4d": {"electrons_per_atom": 7.4, "centre_eV": -2.49, "lower_mark_eV": -4.8, "upper_mark_eV": -0.7}, "Mn 3d": {"electrons_per_atom": 5.5, "centre_eV": -2.7, "lower_mark_eV": -4.6, "upper_mark_eV": -1.2}, "Ga 4s": {"electrons_per_atom": 1.1, "centre_eV": -7.24, "lower_mark_eV": -8.8, "upper_mark_eV": -1.9}, "Ga 4p": {"electrons_per_atom": 2.3, "centre_eV": -3.66, "lower_mark_eV": -5.8, "upper_mark_eV": -1.0}}, "states_at_the_fermi_level_per_eV_per_atom": 0.43, "mean_states_per_eV_per_atom_in_ranges_from_the_fermi_level": {"−1.5 to 0 eV": 1.09, "−0.3 to 0 eV": 0.5, "0 to 0.3 eV": 0.51, "0 to 1.5 eV": 0.51}, "shares_at_the_fermi_level_percent": {"Ru 4d": 73, "Mn 3d": 22, "Ga 4p": 2, "the rest": 2}, "states_at_the_fermi_level_per_eV_per_atom_of_its_element": {"Ru 4d": 0.63, "Mn 3d": 0.38, "Ga 4s": 0.006, "Ga 4p": 0.043}}, "structure": {"cell": {"a": 5.96}, "sites": [["Ru", "8c", 0.25, 0.25, 0.25], ["Mn", "4a", 0, 0, 0], ["Ga", "4b", 0.5, 0.5, 0.5]], "relaxed_in": "r²SCAN", "starting_structure": "a calculated one from the Materials Cloud three-dimensional crystals database, as copied in the data set Massive Atomic Diversity"}, "ground_state": {"method": "r²SCAN", "program": "our DFT code", "energy_above_hull_meV_per_atom": 0, "magnetic_order": "antiferromagnetic"}, "notes_on_the_results": {"notes": ["Within 1.5 eV of the Fermi level the density of states, per eV and atom and averaged over about 0.1 eV, is highest (2.18) at −1.45 eV. It stays above half of that from −2.08 to −1.02 eV. Within 1.5 eV of the Fermi level it is lowest (0.39) at −0.10 eV."]}, "run_times": {"this_property": ["Our DFT code, r²SCAN single point with density of states (8 atoms, 10×10×10 k-mesh, 18×18×18 k-mesh for the density of states, spin-polarised): 53 s on 16 vCPUs (AMD EPYC)."]}}